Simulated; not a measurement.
{"fragment": "IrCl(CO)", "formula": "IrCOCl", "covered_by": "CO*, 4 in the cell, or 3.9 a nm²", "face": "Ir(111)", "about": "Part of a network of reactions for the thermal atomic layer deposition of Ir on itself. The slab was cut from the crystal at rev-vdW-DF2's lattice (a = 3.859 Å), and is 11.1 Å thick, with its lowest 67% of atoms held. In rev-vdW-DF2's tests of this slab with Cl, CO and an adatom, a finer k-mesh than the energies' moved an energy of adsorption by up to 0.02 eV (1.0%), a wider cell (where the site was the same) by 0.05 eV (2.3%), and more held layers by 0.06 eV (2.9%), where the percentages are of those energies' mean size.", "method": "Plane-wave PAW DFT in our DFT code. rev-vdW-DF2 made the structures and vibrations, from starts that learned potentials proposed, and r²SCAN+rVV10, optB88-vdW and RPBE are single points on those structures. optB88-vdW is close kin to rev-vdW-DF2, so their agreement shows little. RPBE has no dispersion, so it binds large fragments too weakly, to the slab and to each other. A star marks what is adsorbed. Energies are electronic, with no zero-point energy unless they say so. PET-MAD ran with D3 dispersion. The slab is Ir96, with its lowest 64 atoms held, in a cell of 1.03 nm² by 27.5 Å, with a dipole correction. Its k-mesh is 2×2 shifted for structures and 3×3 shifted for energies, which are extrapolated from a Gaussian smearing of 0.2 eV. Each energy had a search for lower electronic states. rev-vdW-DF2's also tested for a magnet, and the other methods have spin only where it found one. In a bond or a structure the slab's atoms are marked (s) and the layer's (l), and z is from the slab's highest atom under the layer alone. Atoms count as bonded within 1.22 times the sum of their covalent radii plus 0.1 Å, and hollows of different stacking aren't told apart. Wavenumbers are with the slab held still, so by the reduced mass the stretch of a bond to one of its atoms is too low, by up to about half where that atom is much the lighter. The layer is held still too, so the stretch of a heavy atom's bond to one of its light atoms can be several times too low. The layer's copies are spectators, and whatever the equation names is added to them. Every structure has that same count, which stay whole on the slab but are arranged anew, and its energy is taken against the layer alone, as its own search arranged it, which needn't be the lowest way. What is added can squeeze the spectators into the rest of a small cell, which can cost more than on a wide face at this coverage. Only a metal atom that is added, bare or in a complex, may bond to spectators, and not if one of its ligands is their like. Any other bond to one counts as another species, and so as another step. Whether such a layer would form, or last at a process's temperature, isn't tested here.", "the_layer_alone_in_rev-vdW-DF2": {"copies_by_their_bonds": {"C to 1 Ir": 4}}, "known_errors": ["Against 9 binding energies of H, O and small molecules on Ru, Rh and Ir, derived from measurements, the mean absolute error was 0.33 eV (29% of the mean size) in rev-vdW-DF2, 0.49 (43%) in r²SCAN+rVV10, 0.33 (29%) in optB88-vdW and 0.29 (25%) in RPBE. In rev-vdW-DF2, all of them were too strong. RPBE's error is mostly that of NH₃ and two alkanes, which it binds too weakly or not at all. In rev-vdW-DF2, 7 differences between them of over 0.2 eV (0.61 on average) were 25% off, and 100% had the right sign. So rev-vdW-DF2 missed our pass mark (0.2 eV and 25%, with differences under 50% off and 85% right in sign). Trends between faces are barely tested. No measured case had a halogen, a precursor or a large ligand, or was on Mo or a compound.", "In all 26 whole reactions that were checked against tabulated enthalpies (of metal halides, carbonyls and RuO₄), all four methods put the way from the gaseous precursor to the film too far uphill, by a mean 1.6 to 1.9 eV a molecule (47% to 57% of the mean size). Their spread doesn't show this error, and how it's shared among the steps is unknown.", "That check is of clean faces. Among spectators only two values were checked, water's binding among O on Ru and CO's barrier to burning among O on Rh (with 0.44 of a layer, against the measured 0.5), and the mean absolute error was 0.18 eV (20% of the mean size) in rev-vdW-DF2, 0.33 (37%) in r²SCAN+rVV10, 0.18 (21%) in optB88-vdW and 0.27 (30%) in RPBE. These are too few for a pass.", "A lower arrangement may exist. A fragment that is no step's reactant has seldom had such a start.", "Of 161 random states and tops on covered faces, a search twice as long from another seed found one lower by over 0.1 eV for 29 (18%), by 1.12 eV at most, and only a higher one for 25. It found one for 1 of the 2 that had none.", "In 14 random cases with no spin in the narrower cells, VASP's r²SCAN+rVV10 gave the saddles' heights over their two ends within 0.008 eV of this program's on average (1.0% of their mean size), and 0.04 eV at worst."], "search": "The learned potential PET-MAD relaxed 56 starts, and then 32 changes to the lowest. Some were set aside, as it bonded to a spectator (3 starts). Another learned potential relaxed the lowest again. DFT relaxed 5 of the proposed structures.", "reaction": "Ir(solid) + CH4(g) + H2O(g) + HCl(g) → IrCl(CO)* + 3.5 H2(g)", "its_energy_eV": {"covered": {"rev-vdW-DF2": 1.18, "r²SCAN+rVV10": 1.2, "optB88-vdW": 0.97, "RPBE": 1.94, "range": "0.97 eV, 73% of their mean size (0.23 eV without RPBE)", "signs": "agree"}, "clean": {"rev-vdW-DF2": 0.87, "r²SCAN+rVV10": 0.87, "optB88-vdW": 0.71, "RPBE": 1.6}}, "rise_from_the_clean_face_eV": {"rev-vdW-DF2": 0.31, "r²SCAN+rVV10": 0.34, "optB88-vdW": 0.26, "RPBE": 0.34, "range": "0.08 eV, 26% of their mean size (0.08 eV without RPBE)", "signs": "agree"}, "in_rev-vdW-DF2": {"bonded": "Ir to 3 Ir; C to 1 Ir", "bonded_on_the_clean_face": "Ir to 3 Ir; C to 1 Ir; Cl to 1 Ir", "bonds_to_the_slab_Å": {"Ir1–Ir(s)": [2.53, 2.55, 2.75], "C2–Ir(s)": [2.02]}, "own_bonds_Å": {"Ir1–C2": 1.97, "C2–O3": 1.19, "Ir1–Cl4": 2.21}, "bader_charge_e": -0.25, "bader_charges_e": {"Ir1": 0.37, "C2": 0.79, "O3": -1.06, "Cl4": -0.35}, "work_function_eV": {"the_layer_alone": 5.99, "with_it": 6.18}, "wavenumbers_cm-1": "44 47 64 74 100 143 223 383 424 456 482 1779", "to_the_nearest_spectators_Å": ["Ir1–C(l) 3.59", "O3–O(l) 3.66", "Cl4–O(l) 3.83"], "structure_Å": "Ir1 0.00 0.00 1.86; C2 0.16 1.96 1.94; O3 0.31 2.74 2.83; Cl4 -0.05 -1.59 3.39; Ir(s) -1.44 -0.43 -0.20; Ir(s) 1.36 -0.44 -0.22; Ir(s) -0.01 1.95 -0.07; C(l) -2.98 1.99 1.82; O(l) 0.14 6.39 2.98; O(l) -1.38 -5.15 3.00"}, "run_times": ["a search for a fragment's layers with the learned potential PET-MAD (136 atoms): 3,047 s on 16 vCPUs (AMD EPYC).", "anneals by molecular dynamics, and relaxations with a learned potential, and not DFT (104 atoms): 102 s on one shared H100.", "relaxations with a learned potential, and not DFT, 2 runs (104 to 108 atoms): 1 to 2 s each on one shared H100.", "rev-vdW-DF2 relaxation of a slab in our DFT code, 10 runs (104 to 108 atoms): 62 to 999 s each on 16 vCPUs (AMD EPYC, Intel Xeon).", "rev-vdW-DF2 single point on a slab in our DFT code, with a search for lower electronic states, 3 runs (104 to 108 atoms): 61 to 571 s each on 16 vCPUs (AMD EPYC, Intel Xeon).", "a search for a fragment's poses with the learned potential PET-MAD (100 atoms): 558 s on 16 vCPUs (AMD EPYC).", "a search for a fragment's poses among spectators with the learned potential PET-MAD (108 atoms): 372 s on 16 vCPUs (Intel Xeon).", "r²SCAN+rVV10 single point on a slab in our DFT code, with a search for lower electronic states, 2 runs (104 to 108 atoms): 226 to 470 s each on 16 vCPUs (AMD EPYC, Intel Xeon).", "optB88-vdW single point on a slab in our DFT code, with a search for lower electronic states, 2 runs (104 to 108 atoms): 69 to 214 s each on 16 vCPUs (AMD EPYC, Intel Xeon).", "RPBE single point on a slab in our DFT code, with a search for lower electronic states, 2 runs (104 to 108 atoms): 55 to 141 s each on 16 vCPUs (AMD EPYC, Intel Xeon).", "rev-vdW-DF2 force constants of an adsorbate by finite differences in our DFT code (108 atoms): 1,480 s on 16 vCPUs (Intel Xeon)."]}